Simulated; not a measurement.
{"formula": "RhSn2", "space_group": "Cmce", "property": "core-level shift in X-ray photoemission", "of": {"line": "Rh 3d", "reference": "rhodium, in space group 225"}, "method": {"name": "r²SCAN without spin–orbit coupling, with a core electron lifted to the Fermi level on one atom in a supercell of 48 atoms, and the valence electrons relaxed (ΔSCF). Our own script subtracts the reference crystal's result", "program": "VASP 6.6.1", "known_error": "In our tests on 43 lines of metals it missed the measured shifts by 0.3 eV on average, and Pd's and Pt's in intermetallics were about 0.6 too high."}, "notes": ["A positive shift is a higher binding energy than the reference's. The initial-state part is from the level's depth in the ground state, and the screening part is positive where the hole is screened less well than in the reference. Satellites, vibrations and surfaces are left out.", "The level's depth is from the crystal's own cell, and the screening part from two runs of the supercell with the same settings, with the hole and without. There the hole's atom is a species of its own, and the others may have softer PAW files.", "The reference was calculated at its measured structure."], "values": {"binding_energy_from_the_fermi_level_eV": 306.85, "binding_energy_shift_eV": -0.35, "initial_state_part_eV": -0.73, "screening_part_eV": 0.37, "counted_from": "the Fermi level", "reference_counted_from": "the Fermi level"}, "structure": {"cell": {"a": 12.292, "b": 6.325, "c": 6.328}, "sites": [["Rh", "8d", 0.118, 0, 0], ["Sn", "8e", 0.25, 0.247, 0.25], ["Sn", "8f", 0, 0.1636, 0.6634]], "relaxed_in": "r²SCAN", "starting_structure": "a calculated one from the Materials Project"}, "ground_state": {"method": "r²SCAN", "program": "our DFT code", "energy_above_hull_meV_per_atom": 0, "magnetic_order": "none"}, "run_times": {"this_property": ["VASP, r²SCAN ground state with its core levels, 2 runs: 19 s (1 atom, 25×25×25 k-mesh) and 7.7 min (12 atoms, 360 k-points) on 16 vCPUs (AMD EPYC).", "VASP, r²SCAN ΔSCF core-level binding energy from a ground state and a core-hole run, 2 runs: 7.0 min (27 atoms, 4×4×4 k-mesh) and 20 min (48 atoms, 32 k-points) on 16 vCPUs (AMD EPYC).", "Together these used 9.4 vCPU-hours.", "Its runs, timed or not, include those on its reference."]}}